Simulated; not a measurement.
{"formula": "CsLaMnS3", "space_group": "Cmcm", "property": "magnetic ground state among collinear orders", "method": {"name": "r²SCAN+rVV10", "program": "dft", "known_error": "On insulators without a U in our tests, it told rightly whether a magnet has a net moment or is an antiferromagnet in 124 of 135, missed measured ordered moments by 0.4 μB on average, and gave an order to 9 of 22 that really have none. Its competing phases and elements may have used any of our builds. Put on one zero, their energies agreed within 0.13 meV per atom in nine of ten, but about one magnetic run in fifty ended in another state."}, "notes": ["The moments are spins alone, and a site's is that within a sphere whose radius is about 0.4 of its atom's shortest bond.", "A label such as S2 counts that element's sites, in the structure's order.", "Without a U, the gap in r²SCAN+rVV10 of a compound with moments on an open d shell can be several times too narrow."], "caution": "Some of these results are doubtful; see the notes after them.", "structure": {"cell": {"a": 4.226, "b": 15.056, "c": 11.248}, "sites": [["Cs", "4c", 0, 0.2614, 0.25], ["La", "4a", 0, 0, 0], ["Mn", "4c", 0, 0.5389, 0.25], ["S", "4c", 0, 0.9523, 0.25], ["S", "8f", 0, 0.3807, 0.5698]], "relaxed_in": "r²SCAN+rVV10", "starting_structure": "a calculated one from the Open Quantum Materials Database"}, "values": {"magnetic_order": "antiferromagnetic", "kind_of_order_is_decided_in_this_method": true, "net_moment_μB_per_formula_unit": 0.0, "site_moments_μB": {"Mn": [4.04, -4.04], "S2": [0.04, -0.04]}, "list_of_orders": [{"order": "the ground state's order (spins opposed in all of the Mn–Mn pairs at 4.24 Å, none at 5.74 Å and half at 7.83 Å)", "energy_meV_per_magnetic_atom": -52}, {"order": "spins opposed in all of the Mn–Mn pairs at 4.24 Å, half at 5.74 Å and half at 7.83 Å", "energy_meV_per_magnetic_atom": -50}, {"order": "spins opposed in all of the Mn–Mn pairs at 4.24 Å, all at 5.74 Å and half at 7.83 Å", "energy_meV_per_magnetic_atom": -49}, {"order": "spins opposed in none of the Mn–Mn pairs at 4.24 Å, all at 5.74 Å and none at 7.83 Å", "energy_meV_per_magnetic_atom": -19.5}, {"order": "parallel spins", "energy_meV_per_magnetic_atom": 0}]}, "ground_state": {"method": "r²SCAN+rVV10", "program": "dft", "energy_above_hull_meV_per_atom": 33}, "notes_on_the_results": {"notes": ["By their coarse meshes of k-points, the list's energies can be several meV off.", "Spins are opposed in all of the Mn–Mn pairs at 4.23 Å and in none at 5.74 Å. The spins form alternating (110) layers, 4.1 Å apart.", "This is the lowest state found from nine collinear starts. The list's distances and energies, per Mn, are from rougher runs with fewer k-points, on the structure relaxed from parallel spins. With the two compared states relaxed and with the full k-points, this state lies 54 meV per Mn below parallel spins. The list leaves out further states, from −18.8 up."]}}